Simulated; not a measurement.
{"formula": "NaSmSe2", "space_group": "R-3m", "property": "Seebeck coefficient against doping and temperature", "of": {"carriers": "electrons"}, "method": {"name": "Boltzmann equation at a constant relaxation time, on HSE06's bands without spin–orbit coupling, as our own script fitted them to its levels and r²SCAN's", "program": "Our DFT code and BoltzTraP2 26.3.1", "known_error": "In our only tests with gaps over 1 eV in r²SCAN, on three oxides and TiCoSb, whose gaps reach 2.2 eV, it fell short of all 14 measured coefficients, typically by a third. Those tests were with spin–orbit coupling."}, "notes": ["BoltzTraP2 interpolated the bands from 354 k-points that symmetry leaves distinct, and misses further points near the edges by about 2 meV.", "Each mass is that of one parabolic band with as many electrons and the same conductivity or Seebeck coefficient.", "The values without an axis are for grains of all orientations side by side.", "While one sign of carrier conducts, the coefficient depends on how the relaxation time changes with energy, and not on its length. The second set of values has scattering in proportion to the density of states, which in doped crystals missed measurements by more, nearly always falling short, and sometimes had the wrong sign.", "The highest power factor is sought among the dopings of 10¹⁷ to 10²¹ per cm³ that give the coefficient the carriers' own sign, and leave the Fermi level within 0.5 eV of the gap.", "Doping only moves the Fermi level in the static crystal's bands, which is crude at 10²¹ per cm³. Phonon drag and polarons are left out, and whether the crystal can be so doped or so heated isn't calculated.", "The remaining notes are on the crystal's structure and ground state.", "Sm is calculated as trivalent, with its 4f electrons held in the core, so their moment and levels are left out. Its PAW file is pslibrary's, regenerated with an added f projector that was set by agreement with VASP.", "Sm's empty 4f level may really lie below the conduction band, and narrow the gap.", "The gap in r²SCAN+rVV10 is usually too narrow, unless a real 4f level lies inside it."], "caution": "Some of these results are doubtful; see the notes after them.", "structure": {"cell": {"a": 4.191, "c": 20.617}, "sites": [["Na", "3a", 0, 0, 0], ["Sm", "3b", 0, 0, 0.5], ["Se", "6c", 0, 0, 0.2458]], "relaxed_in": "r²SCAN+rVV10", "starting_structure": "a calculated one from the Materials Project"}, "values": {"net_doping_per_cm3": [1e+18, 1e+19, 1e+20, 1e+21], "seebeck_coefficient_microvolt_per_K": {"300 K": [-515, -319, -140, -37], "600 K": [-607, -409, -218, -74], "900 K": [-662, -464, -270, -107]}, "seebeck_coefficient_with_scattering_by_density_of_states_microvolt_per_K": {"300 K": [-464, -270, -102, -18], "600 K": [-555, -358, -171, -38], "900 K": [-607, -409, -217, -60]}, "seebeck_coefficient_by_axis_microvolt_per_K": {"a": {"300 K": [-516, -320, -141, -39], "600 K": [-609, -411, -220, -77], "900 K": [-665, -467, -273, -112]}, "c": {"300 K": [-513, -317, -138, -33], "600 K": [-602, -404, -213, -63], "900 K": [-651, -453, -258, -88]}}, "conductivity_over_relaxation_time_1e18_per_ohm_m_s": {"300 K": [0.06, 0.6, 5.9, 51], "600 K": [0.058, 0.58, 5.7, 50], "900 K": [0.055, 0.55, 5.4, 49]}, "conductivity_over_relaxation_time_by_axis_1e18_per_ohm_m_s": {"a": {"300 K": [0.067, 0.67, 6.6, 59], "600 K": [0.064, 0.64, 6.4, 58], "900 K": [0.062, 0.62, 6.1, 57]}, "c": {"300 K": [0.048, 0.47, 4.6, 36], "600 K": [0.044, 0.44, 4.3, 35], "900 K": [0.041, 0.41, 4.0, 32]}}, "fermi_level_above_the_conduction_band_bottom_eV": {"300 K": [-0.09, -0.03, 0.05, 0.28], "600 K": [-0.24, -0.12, 0.02, 0.27], "900 K": [-0.41, -0.23, -0.03, 0.25]}, "conductivity_mass_in_electron_masses": {"300 K": [0.47, 0.47, 0.48, 0.55], "600 K": [0.49, 0.49, 0.5, 0.56], "900 K": [0.51, 0.51, 0.52, 0.58]}, "seebeck_mass_in_electron_masses": {"300 K": [1.2, 1.2, 1.2, 1.2], "600 K": [1.2, 1.2, 1.2, 1.3], "900 K": [1.2, 1.2, 1.2, 1.3]}, "highest_power_factor_over_relaxation_time_1e10_W_per_m_K2_s": {"300 K": 12, "600 K": 32, "900 K": 57}, "doping_at_that_power_factor_per_cm3": {"300 K": 1e+20, "600 K": 3e+20, "900 K": 6e+20}, "seebeck_coefficient_at_that_power_factor_microvolt_per_K": {"300 K": -135, "600 K": -135, "900 K": -134}, "gap_of_these_bands_eV": 2.54}, "ground_state": {"method": "r²SCAN+rVV10", "program": "our DFT code", "energy_above_hull_meV_per_atom": 0, "magnetic_order_without_4f_moments": "none"}, "notes_on_the_results": {"notes": ["The bands are r²SCAN's, corrected by a fit to HSE06's own levels at 56 k-points. Near the edges the fit misses a point that is left out of it by about 1 meV, on average.", "The bands have a gap of 2.54 eV, against a gap of 2.12 eV in r²SCAN. The 4f electrons of Sm are held in the core. That leaves out their moments, which would scatter the carriers, and their levels, which may lie in the gap and trap them.", "Within 0.3 eV of their bottom, the conduction bands have minima at the zone-boundary point k = (0, 0.5, 1) (3 valleys). Here k is in the reciprocal axes of the conventional cell. Valleys with a barrier of under 15 meV between them count as one.", "These bands leave out spin–orbit coupling, which our DFT code can't give with the PAW files that we made to hold 4f in the core. It would change the coefficient wherever it splits or moves a band's edge. In VASP's r²SCAN, the bands have a gap of 1.97 eV with it, and a gap of 2.13 eV without.", "The remaining notes are on the crystal's structure and ground state.", "An estimate puts this formula's other structure higher. It rests on a stored DFT result in VASP's r²SCAN+rVV10, shifted by a fit to the scale of our DFT code's r²SCAN+rVV10. Only the shift depends on a structure that a learned potential relaxed."]}, "run_times": {"this_property": ["Our DFT code, r²SCAN single point, 2 runs (4 atoms): 6 s (108 k-points) and 8 s (392 k-points) on 4 vCPUs (AMD EPYC).", "Our DFT code, r²SCAN single point with band energies, 7 runs (4 atoms, 108 k-points): from 4 s (bands at 10 k-points) to 15 s (bands at 171 k-points) on 4 vCPUs, summing to 65 s.", "Gaussian-process model of a hybrid's correction to the bands, 3 runs: 1 to 2 s each on 4 vCPUs, summing to 4 s.", "Our DFT code, HSE06 single point with band energies, 2 runs (4 atoms, 49 k-points, light settings): 51 s (bands at 28 k-points) and 1.9 min (bands at 20 k-points) on 16 vCPUs.", "BoltzTraP2, band interpolation and Boltzmann transport (4 atoms, 4 bands, 354 irreducible k-points): 16 s on 4 vCPUs (Intel Xeon).", "BoltzTraP2, band interpolation and search for valleys (4 atoms, 4 bands, 354 irreducible k-points): 16 s on 4 vCPUs (Intel Xeon).", "Together these used 52 vCPU-minutes."]}}